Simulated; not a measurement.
{"formula": "Ca2Pt2InGa3", "space_group": "Cm", "property": "plasma frequency and Fermi velocity", "method": {"name": "r²SCAN", "program": "The DFT code and BoltzTraP2 26.3.1", "known_error": "In our tests on 28 metals, its plasma frequencies missed the measured ones by 13% in the median and were mostly too high, most of all in the magnets Fe and FeSn, at 1.7 and 2.6 times the measured."}, "notes": ["BoltzTraP2 interpolated the bands from 7192 irreducible k-points. The sums over the Fermi surface are at 300 K, without spin–orbit coupling. The plasma frequency is Drude's, unscreened. All electrons are taken to have one mean free path λ, which isn't calculated. Correlations that make electrons heavier are left out."], "structure": {"cell": {"a": 10.321, "b": 4.299, "c": 7.201, "beta": 90.57}, "sites": [["Ca", "2a", 0, 0, 0], ["Ca", "2a", 0.1426, 0, 0.5259], ["Pt", "2a", 0.2785, 0, 0.0103], ["Pt", "2a", 0.8552, 0, 0.5345], ["In", "2a", 0.4355, 0, 0.3187], ["Ga", "2a", 0.4222, 0, 0.7164], ["Ga", "2a", 0.7132, 0, 0.8292], ["Ga", "2a", 0.7244, 0, 0.2157]], "relaxed_in": "r²SCAN", "starting_structure": "a calculated one from the Open Quantum Materials Database"}, "values": {"plasma_frequency_eV": 4.89, "rms_fermi_velocity_1e5_m_per_s": 6.72, "resistivity_times_mean_free_path_1e-16_ohm_m2": 14.6, "lowest_plasma_frequency_eV": 4.06, "highest_plasma_frequency_eV": 5.43, "resistivity_times_mean_free_path_along_best_axis_1e-16_ohm_m2": 12.0, "resistivity_times_mean_free_path_along_worst_axis_1e-16_ohm_m2": 19.3}, "ground_state": {"method": "r²SCAN", "program": "dft", "energy_above_hull_meV_per_atom": 11, "magnetic_order": "none"}, "notes_on_the_results": {"notes": ["The plasma frequency is 5.43 eV along b, 5.06 normal to the ab plane and 4.06 along a, with a root mean square of 4.89. On their own k-mesh, these sums have 0.40 states per eV and atom at the Fermi level.", "The resistivity times λ is 12.0 × 10⁻¹⁶ Ω m² along b, 14.2 at 2° from the normal to the ab plane and 19.3 at 2° from a, with a harmonic mean of 14.6."]}, "run_times": {"this_property": ["r²SCAN single point with band energies, 13 runs (8 atoms, 288 k-points): from 17 s (bands at 148 k-points) to 60 s (bands at 1,798 k-points) on 16 vCPUs (AMD EPYC), summing to 8.3 min.", "BoltzTraP2, band interpolation and Boltzmann transport, 4 runs (8 atoms, 5 bands): from 7 s (148 irreducible k-points) to 31 s (2,527 irreducible k-points) on 4 vCPUs (Intel Xeon), summing to 55 s.", "BoltzTraP2, band interpolation and Boltzmann transport (8 atoms, 5 bands, 7,192 irreducible k-points): 2.3 min on 32 vCPUs (AMD EPYC).", "Together these used 3.5 vCPU-hours."]}}